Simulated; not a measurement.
{"material": "Cd in Au", "family": "solutes and stacking faults in silver and gold", "design": {"metal": "Au", "solute": "Cd"}, "subject": "A solute's effect on the intrinsic stacking fault of an fcc metal", "method": "The DFT code: r²SCAN with PAW at 420 eV and Gaussian smearing of 0.2 eV, extrapolated to none. Periodic stacks of six close-packed layers of four atoms, with and without an intrinsic fault, have their atoms relaxed in a fixed cell, on a mesh of 15×15×5 k-points, or 17×17×6 in Cu. A solute's volume comes from the stress in a cube of 108 atoms, which the learned potential PET-OMat relaxes first. It has 6×6×6 k-points, or 3×3×3 where a solute off centre leaves too little symmetry, which moved three solutes' volumes by 0.3 to 0.8 Å³. Solutes from Ti to Co, Nb to Ru and Ta to Os are given a starting spin. If PET-OMat finds that a rattle lowers any stack with the solute, all four start from its rattled minima. Those stacks, and the ones with spin in Ag or Au, have 11×11×4 k-points, or 13×13×5 in Cu.", "check_against_measurements": {"summary": "Six pure metals' faults were compared with the medians of electron microscopy's values (among them Cockayne 1971, Stobbs 1971, Jenkins 1972, Carter 1977, Mills 1989 and Balk 2001), and the ratio between two of them was about 30% off. Five solutes' slopes were 1.6 mJ/m² off for each at.%, against 2.7 for predicting no change: Sn in Ag (Ruff 1967), and in Cu, where ours were all steeper, Al (Carter 1977 and others), Mn (Phil. Mag. A 56, 161, 1987), Zn (Howie 1961) and Ge (J. Phys. Soc. Japan 18 Suppl. II, 118, 1963), the last two being single alloys of 8 to 10 at.% that we set against other studies' pure Cu. A sixth, Mg in Al (Kritzinger 1967), whose measured change is within its own error, was missed by 36. Those slopes took the pure metal as the zero. After tests in thicker stacks the third layer replaced it, and the same five are then 0.95 mJ/m² off, which is no fresh test. Differences between solutes were tested only within Cu, while nothing checks a solute in Au or the added volume.", "properties": {"slope of the stacking-fault energy": {"bar": "missed, with an error of 1.6 mJ/m² on five solutes in Cu and Ag, which is just at the bar and beats the 2.7 of predicting no change, though counting an imprecise measurement in Al would make both about 15, and the slope's zero has since been changed", "least_change_taken_as_resolved": "2.4 mJ/m² per at.%"}}}, "limits": "All is at 0 K. The solute takes the place of a metal atom and lies at random, so it doesn't gather at the fault, and whether it would dissolve or precipitate isn't tested. Each solute has six images of itself two bond lengths away in its layer, with their spins parallel. The third layer is the slope's zero, which leaves out whatever the solute does from afar, as by swelling the lattice. For six solutes in Cu, five of them picked since their third layer lay far from the pure metal's value, stacks of twelve layers gave slopes within 1.0 mJ/m² of these with their own farthest layer as the zero, and within 2.6 with the pure metal as the zero. All four slopes that were checked in Cu were 0.4 to 1.2 mJ/m² too negative, so the sign of a slope smaller than that is unsure. A solute with spin starts from one state in each cell, and no lower one is sought. In the DFT code, another start lowered the unrelaxed stack with the solute beside the fault by 0.04 to 0.06 eV for Ti in Ag, by 0.02 for V in Au, and by under 0.01 for six other pairs. There 0.01 eV is 0.4 mJ/m² in the slope, so the sign of Ti's in Ag is unsure.", "values": [{"property": "volume that one dissolved atom adds", "value": 1.862, "unit": "Å³"}, {"property": "stacking-fault energy of the pure metal", "value": 32.428, "unit": "mJ/m²"}, {"property": "slope of the stacking-fault energy", "value": -2.117, "unit": "mJ/m² per at.%"}], "report": "Au is fcc here, with a = 4.124 Å and a bulk modulus of 153 GPa.\nIn the grain, Cd (in place of one Au, 12 neighbours at 2.93 Å and the next at 4.12) changes the volume by +1.86 Å³, or +11% of one Au atom's. The learned potential PET-OMat relaxed that cell, and r²SCAN's forces on it were too small to ask for a further step.\nAt 0 K, the intrinsic stacking fault of pure Au costs 32.4 mJ/m². With Cd as a quarter of the first, second or third layer from the fault, it costs 12.6, 23.6 or 31.3. In so thin a stack the solute's images can shift all three alike, so the third is taken as the zero. A random solution has the first two's differences from it on both sides of the fault, so each at.% changes the fault's energy by -2.12 mJ/m².", "cells": [{"cell": "clean grain", "dft_version": "0.2.0", "k_mesh": [6, 6, 6], "energy_eV": -1421658.4147126144, "stress_GPa": [[-0.0061, 0.0, 0.0], [0.0, -0.0061, 0.0], [0.0, 0.0, -0.0061]], "total_site_moment_bohr_magnetons": 0.0, "start_made_by": "the ideal lattice", "start_angstrom": {"symbols": ["Au", "Au", "Au", "Au", "Au", "Au", "Au", "Au", "Au", "Au", "Au", "Au", "Au", "Au", "Au", "Au", "Au", "Au", "Au", "Au", "Au", "Au", "Au", "Au", "Au", "Au", "Au", "Au", "Au", "Au", "Au", "Au", "Au", "Au", "Au", "Au", "Au", "Au", "Au", "Au", "Au", "Au", "Au", "Au", "Au", "Au", "Au", "Au", "Au", "Au", "Au", "Au", "Au", "Au", "Au", "Au", "Au", "Au", "Au", "Au", "Au", "Au", "Au", "Au", "Au", "Au", "Au", "Au", "Au", "Au", "Au", "Au", "Au", "Au", "Au", "Au", "Au", "Au", "Au", "Au", "Au", "Au", "Au", "Au", "Au", "Au", "Au", "Au", "Au", "Au", "Au", "Au", "Au", "Au", "Au", "Au", "Au", "Au", "Au", "Au", "Au", "Au", "Au", "Au", "Au", "Au", "Au", "Au"], "cell": [[12.3729, 0.0, 0.0], [0.0, 12.3729, 0.0], [0.0, 0.0, 12.3729]], "positions": [[0.0, 0.0, 0.0], [0.0, 2.06215, 2.06215], [2.06215, 0.0, 2.06215], [2.06215, 2.06215, 0.0], [0.0, 0.0, 4.1243], [0.0, 2.06215, 6.18645], [2.06215, 0.0, 6.18645], [2.06215, 2.06215, 4.1243], [0.0, 0.0, 8.2486], [0.0, 2.06215, 10.31075], [2.06215, 0.0, 10.31075], [2.06215, 2.06215, 8.2486], [0.0, 4.1243, 0.0], [0.0, 6.18645, 2.06215], [2.06215, 4.1243, 2.06215], [2.06215, 6.18645, 0.0], [0.0, 4.1243, 4.1243], [0.0, 6.18645, 6.18645], [2.06215, 4.1243, 6.18645], [2.06215, 6.18645, 4.1243], [0.0, 4.1243, 8.2486], [0.0, 6.18645, 10.31075], [2.06215, 4.1243, 10.31075], [2.06215, 6.18645, 8.2486], [0.0, 8.2486, 0.0], [0.0, 10.31075, 2.06215], [2.06215, 8.2486, 2.06215], [2.06215, 10.31075, 0.0], [0.0, 8.2486, 4.1243], [0.0, 10.31075, 6.18645], [2.06215, 8.2486, 6.18645], [2.06215, 10.31075, 4.1243], [0.0, 8.2486, 8.2486], [0.0, 10.31075, 10.31075], [2.06215, 8.2486, 10.31075], [2.06215, 10.31075, 8.2486], [4.1243, 0.0, 0.0], [4.1243, 2.06215, 2.06215], [6.18645, 0.0, 2.06215], [6.18645, 2.06215, 0.0], [4.1243, 0.0, 4.1243], [4.1243, 2.06215, 6.18645], [6.18645, 0.0, 6.18645], [6.18645, 2.06215, 4.1243], [4.1243, 0.0, 8.2486], [4.1243, 2.06215, 10.31075], [6.18645, 0.0, 10.31075], [6.18645, 2.06215, 8.2486], [4.1243, 4.1243, 0.0], [4.1243, 6.18645, 2.06215], [6.18645, 4.1243, 2.06215], [6.18645, 6.18645, 0.0], [4.1243, 4.1243, 4.1243], [4.1243, 6.18645, 6.18645], [6.18645, 4.1243, 6.18645], [6.18645, 6.18645, 4.1243], [4.1243, 4.1243, 8.2486], [4.1243, 6.18645, 10.31075], [6.18645, 4.1243, 10.31075], [6.18645, 6.18645, 8.2486], [4.1243, 8.2486, 0.0], [4.1243, 10.31075, 2.06215], [6.18645, 8.2486, 2.06215], [6.18645, 10.31075, 0.0], [4.1243, 8.2486, 4.1243], [4.1243, 10.31075, 6.18645], [6.18645, 8.2486, 6.18645], [6.18645, 10.31075, 4.1243], [4.1243, 8.2486, 8.2486], [4.1243, 10.31075, 10.31075], [6.18645, 8.2486, 10.31075], [6.18645, 10.31075, 8.2486], [8.2486, 0.0, 0.0], [8.2486, 2.06215, 2.06215], [10.31075, 0.0, 2.06215], [10.31075, 2.06215, 0.0], [8.2486, 0.0, 4.1243], [8.2486, 2.06215, 6.18645], [10.31075, 0.0, 6.18645], [10.31075, 2.06215, 4.1243], [8.2486, 0.0, 8.2486], [8.2486, 2.06215, 10.31075], [10.31075, 0.0, 10.31075], [10.31075, 2.06215, 8.2486], [8.2486, 4.1243, 0.0], [8.2486, 6.18645, 2.06215], [10.31075, 4.1243, 2.06215], [10.31075, 6.18645, 0.0], [8.2486, 4.1243, 4.1243], [8.2486, 6.18645, 6.18645], [10.31075, 4.1243, 6.18645], [10.31075, 6.18645, 4.1243], [8.2486, 4.1243, 8.2486], [8.2486, 6.18645, 10.31075], [10.31075, 4.1243, 10.31075], [10.31075, 6.18645, 8.2486], [8.2486, 8.2486, 0.0], [8.2486, 10.31075, 2.06215], [10.31075, 8.2486, 2.06215], [10.31075, 10.31075, 0.0], [8.2486, 8.2486, 4.1243], [8.2486, 10.31075, 6.18645], [10.31075, 8.2486, 6.18645], [10.31075, 10.31075, 4.1243], [8.2486, 8.2486, 8.2486], [8.2486, 10.31075, 10.31075], [10.31075, 8.2486, 10.31075], [10.31075, 10.31075, 8.2486]]}, "relaxed_by_dft_angstrom": {"symbols": ["Au", "Au", "Au", "Au", "Au", "Au", "Au", "Au", "Au", "Au", "Au", "Au", "Au", "Au", "Au", "Au", "Au", "Au", "Au", "Au", "Au", "Au", "Au", "Au", "Au", "Au", "Au", "Au", "Au", "Au", "Au", "Au", "Au", "Au", "Au", "Au", "Au", "Au", "Au", "Au", "Au", "Au", "Au", "Au", "Au", "Au", "Au", "Au", "Au", "Au", "Au", "Au", "Au", "Au", "Au", "Au", "Au", "Au", "Au", "Au", "Au", "Au", "Au", "Au", "Au", "Au", "Au", "Au", "Au", "Au", "Au", "Au", "Au", "Au", "Au", "Au", "Au", "Au", "Au", "Au", "Au", "Au", "Au", "Au", "Au", "Au", "Au", "Au", "Au", "Au", "Au", "Au", "Au", "Au", "Au", "Au", "Au", "Au", "Au", "Au", "Au", "Au", "Au", "Au", "Au", "Au", "Au", "Au"], "cell": [[12.3729, 0.0, 0.0], [0.0, 12.3729, 0.0], [0.0, 0.0, 12.3729]], "positions": [[0.0, 0.0, 0.0], [0.0, 2.06215, 2.06215], [2.06215, 0.0, 2.06215], [2.06215, 2.06215, 0.0], [0.0, 0.0, 4.1243], [0.0, 2.06215, 6.18645], [2.06215, 0.0, 6.18645], [2.06215, 2.06215, 4.1243], [0.0, 0.0, 8.2486], [0.0, 2.06215, 10.31075], [2.06215, 0.0, 10.31075], [2.06215, 2.06215, 8.2486], [0.0, 4.1243, 0.0], [0.0, 6.18645, 2.06215], [2.06215, 4.1243, 2.06215], [2.06215, 6.18645, 0.0], [0.0, 4.1243, 4.1243], [0.0, 6.18645, 6.18645], [2.06215, 4.1243, 6.18645], [2.06215, 6.18645, 4.1243], [0.0, 4.1243, 8.2486], [0.0, 6.18645, 10.31075], [2.06215, 4.1243, 10.31075], [2.06215, 6.18645, 8.2486], [0.0, 8.2486, 0.0], [0.0, 10.31075, 2.06215], [2.06215, 8.2486, 2.06215], [2.06215, 10.31075, 0.0], [0.0, 8.2486, 4.1243], [0.0, 10.31075, 6.18645], [2.06215, 8.2486, 6.18645], [2.06215, 10.31075, 4.1243], [0.0, 8.2486, 8.2486], [0.0, 10.31075, 10.31075], [2.06215, 8.2486, 10.31075], [2.06215, 10.31075, 8.2486], [4.1243, 0.0, 0.0], [4.1243, 2.06215, 2.06215], [6.18645, 0.0, 2.06215], [6.18645, 2.06215, 0.0], [4.1243, 0.0, 4.1243], [4.1243, 2.06215, 6.18645], [6.18645, 0.0, 6.18645], [6.18645, 2.06215, 4.1243], [4.1243, 0.0, 8.2486], [4.1243, 2.06215, 10.31075], [6.18645, 0.0, 10.31075], [6.18645, 2.06215, 8.2486], [4.1243, 4.1243, 0.0], [4.1243, 6.18645, 2.06215], [6.18645, 4.1243, 2.06215], [6.18645, 6.18645, 0.0], [4.1243, 4.1243, 4.1243], [4.1243, 6.18645, 6.18645], [6.18645, 4.1243, 6.18645], [6.18645, 6.18645, 4.1243], [4.1243, 4.1243, 8.2486], [4.1243, 6.18645, 10.31075], [6.18645, 4.1243, 10.31075], [6.18645, 6.18645, 8.2486], [4.1243, 8.2486, 0.0], [4.1243, 10.31075, 2.06215], [6.18645, 8.2486, 2.06215], [6.18645, 10.31075, 0.0], [4.1243, 8.2486, 4.1243], [4.1243, 10.31075, 6.18645], [6.18645, 8.2486, 6.18645], [6.18645, 10.31075, 4.1243], [4.1243, 8.2486, 8.2486], [4.1243, 10.31075, 10.31075], [6.18645, 8.2486, 10.31075], [6.18645, 10.31075, 8.2486], [8.2486, 0.0, 0.0], [8.2486, 2.06215, 2.06215], [10.31075, 0.0, 2.06215], [10.31075, 2.06215, 0.0], [8.2486, 0.0, 4.1243], [8.2486, 2.06215, 6.18645], [10.31075, 0.0, 6.18645], [10.31075, 2.06215, 4.1243], [8.2486, 0.0, 8.2486], [8.2486, 2.06215, 10.31075], [10.31075, 0.0, 10.31075], [10.31075, 2.06215, 8.2486], [8.2486, 4.1243, 0.0], [8.2486, 6.18645, 2.06215], [10.31075, 4.1243, 2.06215], [10.31075, 6.18645, 0.0], [8.2486, 4.1243, 4.1243], [8.2486, 6.18645, 6.18645], [10.31075, 4.1243, 6.18645], [10.31075, 6.18645, 4.1243], [8.2486, 4.1243, 8.2486], [8.2486, 6.18645, 10.31075], [10.31075, 4.1243, 10.31075], [10.31075, 6.18645, 8.2486], [8.2486, 8.2486, 0.0], [8.2486, 10.31075, 2.06215], [10.31075, 8.2486, 2.06215], [10.31075, 10.31075, 0.0], [8.2486, 8.2486, 4.1243], [8.2486, 10.31075, 6.18645], [10.31075, 8.2486, 6.18645], [10.31075, 10.31075, 4.1243], [8.2486, 8.2486, 8.2486], [8.2486, 10.31075, 10.31075], [10.31075, 8.2486, 10.31075], [10.31075, 10.31075, 8.2486]]}}, {"cell": "grain with one Cd", "site": "in place of one Au, 12 neighbours at 2.93 Å and the next at 4.12", "energy_from_the_grain_eV": 0.0, "k_mesh": [6, 6, 6], "energy_eV": -1416763.6714253644, "stress_GPa": [[-0.1563, -0.0, -0.0], [-0.0, -0.1563, -0.0], [-0.0, -0.0, -0.1563]], "total_site_moment_bohr_magnetons": 0.0, "start_made_by": "relaxation in the learned potential PET-OMat", "start_angstrom": {"symbols": ["Cd", "Au", "Au", "Au", "Au", "Au", "Au", "Au", "Au", "Au", "Au", "Au", "Au", "Au", "Au", "Au", "Au", "Au", "Au", "Au", "Au", "Au", "Au", "Au", "Au", "Au", "Au", "Au", "Au", "Au", "Au", "Au", "Au", "Au", "Au", "Au", "Au", "Au", "Au", "Au", "Au", "Au", "Au", "Au", "Au", "Au", "Au", "Au", "Au", "Au", "Au", "Au", "Au", "Au", "Au", "Au", "Au", "Au", "Au", "Au", "Au", "Au", "Au", "Au", "Au", "Au", "Au", "Au", "Au", "Au", "Au", "Au", "Au", "Au", "Au", "Au", "Au", "Au", "Au", "Au", "Au", "Au", "Au", "Au", "Au", "Au", "Au", "Au", "Au", "Au", "Au", "Au", "Au", "Au", "Au", "Au", "Au", "Au", "Au", "Au", "Au", "Au", "Au", "Au", "Au", "Au", "Au", "Au"], "cell": [[12.3729, 0.0, 0.0], [0.0, 12.3729, 0.0], [0.0, 0.0, 12.3729]], "positions": [[0.001141, 0.002503, 0.005775], [0.001141, 2.071764, 2.075036], [2.070402, 0.002503, 2.075036], [2.070402, 2.071764, 0.005775], [0.001141, 0.002503, 4.129455], [0.001141, 2.063841, 6.192225], [2.062479, 0.002503, 6.192225], [2.066078, 2.06744, 4.133495], [0.001141, 0.002503, 8.254995], [0.001141, 2.071764, 10.309414], [2.070402, 0.002503, 10.309414], [2.066078, 2.06744, 8.250955], [0.001141, 4.126183, 0.005775], [0.001141, 6.188953, 2.067113], [2.066078, 4.130223, 2.070712], [2.062479, 6.188953, 0.005775], [0.001141, 4.133933, 4.137205], [0.001141, 6.188953, 6.192225], [2.064896, 4.127667, 6.192225], [2.064896, 6.188953, 4.130939], [0.001141, 4.133933, 8.247245], [0.001141, 6.188953, 10.317337], [2.066078, 4.130223, 10.313738], [2.064896, 6.188953, 8.253511], [0.001141, 8.251723, 0.005775], [0.001141, 10.306142, 2.075036], [2.066078, 8.247683, 2.070712], [2.070402, 10.306142, 0.005775], [0.001141, 8.243973, 4.137205], [0.001141, 10.314065, 6.192225], [2.064896, 8.250239, 6.192225], [2.066078, 10.310466, 4.133495], [0.001141, 8.243973, 8.247245], [0.001141, 10.306142, 10.309414], [2.066078, 8.247683, 10.313738], [2.066078, 10.310466, 8.250955], [4.124821, 0.002503, 0.005775], [4.128861, 2.06744, 2.070712], [6.187591, 0.002503, 2.067113], [6.187591, 2.063841, 0.005775], [4.132572, 0.002503, 4.137205], [4.126306, 2.066258, 6.192225], [6.187591, 0.002503, 6.192225], [6.187591, 2.066258, 4.130939], [4.132572, 0.002503, 8.247245], [4.128861, 2.06744, 10.313738], [6.187591, 0.002503, 10.317337], [6.187591, 2.066258, 8.253511], [4.132572, 4.133933, 0.005775], [4.126306, 6.188953, 2.06953], [6.187591, 4.127667, 2.06953], [6.187591, 6.188953, 0.005775], [4.126761, 4.128123, 4.131395], [4.126217, 6.188953, 6.192225], [6.187591, 4.127579, 6.192225], [6.187591, 6.188953, 4.130851], [4.126761, 4.128123, 8.253055], [4.126306, 6.188953, 10.314921], [6.187591, 4.127667, 10.314921], [6.187591, 6.188953, 8.253599], [4.132572, 8.243973, 0.005775], [4.128861, 10.310466, 2.070712], [6.187591, 8.250239, 2.06953], [6.187591, 10.314065, 0.005775], [4.126761, 8.249783, 4.131395], [4.126306, 10.311649, 6.192225], [6.187591, 8.250327, 6.192225], [6.187591, 10.311649, 4.130939], [4.126761, 8.249783, 8.253055], [4.128861, 10.310466, 10.313738], [6.187591, 8.250239, 10.314921], [6.187591, 10.311649, 8.253511], [8.250361, 0.002503, 0.005775], [8.246322, 2.06744, 2.070712], [10.304781, 0.002503, 2.075036], [10.304781, 2.071764, 0.005775], [8.242611, 0.002503, 4.137205], [8.248877, 2.066258, 6.192225], [10.312704, 0.002503, 6.192225], [10.309105, 2.06744, 4.133495], [8.242611, 0.002503, 8.247245], [8.246322, 2.06744, 10.313738], [10.304781, 0.002503, 10.309414], [10.309105, 2.06744, 8.250955], [8.242611, 4.133933, 0.005775], [8.248877, 6.188953, 2.06953], [10.309105, 4.130223, 2.070712], [10.312704, 6.188953, 0.005775], [8.248422, 4.128123, 4.131395], [8.248966, 6.188953, 6.192225], [10.310287, 4.127667, 6.192225], [10.310287, 6.188953, 4.130939], [8.248422, 4.128123, 8.253055], [8.248877, 6.188953, 10.314921], [10.309105, 4.130223, 10.313738], [10.310287, 6.188953, 8.253511], [8.242611, 8.243973, 0.005775], [8.246322, 10.310466, 2.070712], [10.309105, 8.247683, 2.070712], [10.304781, 10.306142, 0.005775], [8.248422, 8.249783, 4.131395], [8.248877, 10.311649, 6.192225], [10.310287, 8.250239, 6.192225], [10.309105, 10.310466, 4.133495], [8.248422, 8.249783, 8.253055], [8.246322, 10.310466, 10.313738], [10.309105, 8.247683, 10.313738], [10.309105, 10.310466, 8.250955]]}, "relaxed_by_dft_angstrom": {"symbols": ["Cd", "Au", "Au", "Au", "Au", "Au", "Au", "Au", "Au", "Au", "Au", "Au", "Au", "Au", "Au", "Au", "Au", "Au", "Au", "Au", "Au", "Au", "Au", "Au", "Au", "Au", "Au", "Au", "Au", "Au", "Au", "Au", "Au", "Au", "Au", "Au", "Au", "Au", "Au", "Au", "Au", "Au", "Au", "Au", "Au", "Au", "Au", "Au", "Au", "Au", "Au", "Au", "Au", "Au", "Au", "Au", "Au", "Au", "Au", "Au", "Au", "Au", "Au", "Au", "Au", "Au", "Au", "Au", "Au", "Au", "Au", "Au", "Au", "Au", "Au", "Au", "Au", "Au", "Au", "Au", "Au", "Au", "Au", "Au", "Au", "Au", "Au", "Au", "Au", "Au", "Au", "Au", "Au", "Au", "Au", "Au", "Au", "Au", "Au", "Au", "Au", "Au", "Au", "Au", "Au", "Au", "Au", "Au"], "cell": [[12.3729, 0.0, 0.0], [0.0, 12.3729, 0.0], [0.0, 0.0, 12.3729]], "positions": [[0.001141, 0.002503, 0.005775], [0.001141, 2.071764, 2.075036], [2.070402, 0.002503, 2.075036], [2.070402, 2.071764, 0.005775], [0.001141, 0.002503, 4.129455], [0.001141, 2.063841, 6.192225], [2.062479, 0.002503, 6.192225], [2.066078, 2.06744, 4.133495], [0.001141, 0.002503, 8.254995], [0.001141, 2.071764, 10.309414], [2.070402, 0.002503, 10.309414], [2.066078, 2.06744, 8.250955], [0.001141, 4.126183, 0.005775], [0.001141, 6.188953, 2.067113], [2.066078, 4.130223, 2.070712], [2.062479, 6.188953, 0.005775], [0.001141, 4.133933, 4.137205], [0.001141, 6.188953, 6.192225], [2.064896, 4.127667, 6.192225], [2.064896, 6.188953, 4.130939], [0.001141, 4.133933, 8.247245], [0.001141, 6.188953, 10.317337], [2.066078, 4.130223, 10.313738], [2.064896, 6.188953, 8.253511], [0.001141, 8.251723, 0.005775], [0.001141, 10.306142, 2.075036], [2.066078, 8.247683, 2.070712], [2.070402, 10.306142, 0.005775], [0.001141, 8.243973, 4.137205], [0.001141, 10.314065, 6.192225], [2.064896, 8.250239, 6.192225], [2.066078, 10.310466, 4.133495], [0.001141, 8.243973, 8.247245], [0.001141, 10.306142, 10.309414], [2.066078, 8.247683, 10.313738], [2.066078, 10.310466, 8.250955], [4.124821, 0.002503, 0.005775], [4.128861, 2.06744, 2.070712], [6.187591, 0.002503, 2.067113], [6.187591, 2.063841, 0.005775], [4.132571, 0.002503, 4.137205], [4.126305, 2.066258, 6.192225], [6.187591, 0.002503, 6.192225], [6.187591, 2.066258, 4.130939], [4.132571, 0.002503, 8.247245], [4.128861, 2.06744, 10.313738], [6.187591, 0.002503, 10.317337], [6.187591, 2.066258, 8.253511], [4.132571, 4.133933, 0.005775], [4.126305, 6.188953, 2.06953], [6.187591, 4.127667, 2.06953], [6.187591, 6.188953, 0.005775], [4.126761, 4.128123, 4.131395], [4.126217, 6.188953, 6.192225], [6.187591, 4.127579, 6.192225], [6.187591, 6.188953, 4.130851], [4.126761, 4.128123, 8.253055], [4.126305, 6.188953, 10.314921], [6.187591, 4.127667, 10.314921], [6.187591, 6.188953, 8.253599], [4.132571, 8.243973, 0.005775], [4.128861, 10.310466, 2.070712], [6.187591, 8.250239, 2.06953], [6.187591, 10.314065, 0.005775], [4.126761, 8.249783, 4.131395], [4.126305, 10.311649, 6.192225], [6.187591, 8.250327, 6.192225], [6.187591, 10.311649, 4.130939], [4.126761, 8.249783, 8.253055], [4.128861, 10.310466, 10.313738], [6.187591, 8.250239, 10.314921], [6.187591, 10.311649, 8.253511], [8.250361, 0.002503, 0.005775], [8.246321, 2.06744, 2.070712], [10.30478, 0.002503, 2.075036], [10.30478, 2.071764, 0.005775], [8.242611, 0.002503, 4.137205], [8.248877, 2.066258, 6.192225], [10.312703, 0.002503, 6.192225], [10.309104, 2.06744, 4.133495], [8.242611, 0.002503, 8.247245], [8.246321, 2.06744, 10.313738], [10.30478, 0.002503, 10.309414], [10.309104, 2.06744, 8.250955], [8.242611, 4.133933, 0.005775], [8.248877, 6.188953, 2.06953], [10.309104, 4.130223, 2.070712], [10.312703, 6.188953, 0.005775], [8.248421, 4.128123, 4.131395], [8.248965, 6.188953, 6.192225], [10.310287, 4.127667, 6.192225], [10.310287, 6.188953, 4.130939], [8.248421, 4.128123, 8.253055], [8.248877, 6.188953, 10.314921], [10.309104, 4.130223, 10.313738], [10.310287, 6.188953, 8.253511], [8.242611, 8.243973, 0.005775], [8.246321, 10.310466, 2.070712], [10.309104, 8.247683, 2.070712], [10.30478, 10.306142, 0.005775], [8.248421, 8.249783, 4.131395], [8.248877, 10.311649, 6.192225], [10.310287, 8.250239, 6.192225], [10.309104, 10.310466, 4.133495], [8.248421, 8.249783, 8.253055], [8.246321, 10.310466, 10.313738], [10.309104, 8.247683, 10.313738], [10.309104, 10.310466, 8.250955]]}}, {"cell": "close-packed stack, pure, with no fault", "dft_version": "0.2.0", "k_mesh": [15, 15, 5], "energy_eV": -315924.10330173257, "stress_GPa": [[-0.015, 0.0, -0.0], [0.0, -0.015, -0.0], [-0.0, -0.0, -0.097]], "total_site_moment_bohr_magnetons": 0.0, "start_made_by": "the ideal lattice", "start_angstrom": {"symbols": ["Au", "Au", "Au", "Au", "Au", "Au", "Au", "Au", "Au", "Au", "Au", "Au", "Au", "Au", "Au", "Au", "Au", "Au", "Au", "Au", "Au", "Au", "Au", "Au"], "cell": [[5.832217, -0.0, -0.0], [2.916108, 5.050848, -0.0], [0.0, -0.0, 14.285955]], "positions": [[0.0, 0.0, 0.0], [1.458054, 2.525424, -0.0], [2.916108, -0.0, -0.0], [4.374163, 2.525424, -0.0], [1.458054, 0.841808, 2.380993], [2.916108, 3.367232, 2.380993], [4.374163, 0.841808, 2.380993], [5.832217, 3.367232, 2.380993], [2.916108, 1.683616, 4.761985], [4.374163, 4.20904, 4.761985], [5.832217, 1.683616, 4.761985], [7.290271, 4.20904, 4.761985], [4.374163, 2.525424, 7.142978], [2.916108, -0.0, 7.142978], [1.458054, 2.525424, 7.142978], [-0.0, -0.0, 7.142978], [5.832217, 3.367232, 9.52397], [4.374163, 0.841808, 9.52397], [2.916108, 3.367232, 9.52397], [1.458054, 0.841808, 9.52397], [7.290271, 4.20904, 11.904963], [5.832217, 1.683616, 11.904963], [4.374163, 4.20904, 11.904963], [2.916108, 1.683616, 11.904963]]}, "relaxed_by_dft_angstrom": {"symbols": ["Au", "Au", "Au", "Au", "Au", "Au", "Au", "Au", "Au", "Au", "Au", "Au", "Au", "Au", "Au", "Au", "Au", "Au", "Au", "Au", "Au", "Au", "Au", "Au"], "cell": [[5.832217, 0.0, 0.0], [2.916108, 5.050848, 0.0], [0.0, 0.0, 14.285955]], "positions": [[0.0, 0.0, 0.0], [1.458054, 2.525424, 0.0], [2.916109, 0.0, 0.0], [4.374163, 2.525424, 0.0], [1.458054, 0.841808, 2.380993], [2.916108, 3.367232, 2.380993], [4.374163, 0.841808, 2.380993], [5.832217, 3.367232, 2.380993], [2.916108, 1.683616, 4.761985], [4.374162, 4.20904, 4.761985], [5.832217, 1.683616, 4.761985], [7.290271, 4.20904, 4.761985], [4.374163, 2.525424, 7.142978], [2.916109, 0.0, 7.142978], [1.458054, 2.525424, 7.142978], [0.0, 0.0, 7.142978], [5.832217, 3.367232, 9.52397], [4.374163, 0.841808, 9.52397], [2.916108, 3.367232, 9.52397], [1.458054, 0.841808, 9.52397], [7.290271, 4.20904, 11.904963], [5.832217, 1.683616, 11.904963], [4.374162, 4.20904, 11.904963], [2.916108, 1.683616, 11.904963]]}}, {"cell": "close-packed stack, pure, with a fault", "dft_version": "0.2.0", "k_mesh": [15, 15, 5], "energy_eV": -315924.04367956345, "stress_GPa": [[0.1428, 0.0055, 0.0061], [0.0055, 0.1492, -0.0035], [0.0061, -0.0035, -0.6227]], "total_site_moment_bohr_magnetons": 0.0, "start_made_by": "the ideal lattice", "start_angstrom": {"symbols": ["Au", "Au", "Au", "Au", "Au", "Au", "Au", "Au", "Au", "Au", "Au", "Au", "Au", "Au", "Au", "Au", "Au", "Au", "Au", "Au", "Au", "Au", "Au", "Au"], "cell": [[5.832217, -0.0, -0.0], [2.916108, 5.050848, -0.0], [-1.458054, 0.841808, 14.285955]], "positions": [[0.0, 0.0, 0.0], [1.458054, 2.525424, -0.0], [2.916108, -0.0, -0.0], [4.374163, 2.525424, -0.0], [1.458054, 0.841808, 2.380993], [2.916108, 3.367232, 2.380993], [4.374163, 0.841808, 2.380993], [5.832217, 3.367232, 2.380993], [2.916108, 1.683616, 4.761985], [4.374163, 4.20904, 4.761985], [5.832217, 1.683616, 4.761985], [7.290271, 4.20904, 4.761985], [4.374163, 2.525424, 7.142978], [5.832217, 5.050848, 7.142978], [1.458054, 2.525424, 7.142978], [2.916108, 5.050848, 7.142978], [5.832217, 3.367232, 9.52397], [4.374163, 0.841808, 9.52397], [2.916108, 3.367232, 9.52397], [1.458054, 0.841808, 9.52397], [1.458054, 4.20904, 11.904963], [0.0, 1.683616, 11.904963], [4.374163, 4.20904, 11.904963], [2.916108, 1.683616, 11.904963]]}, "relaxed_by_dft_angstrom": {"symbols": ["Au", "Au", "Au", "Au", "Au", "Au", "Au", "Au", "Au", "Au", "Au", "Au", "Au", "Au", "Au", "Au", "Au", "Au", "Au", "Au", "Au", "Au", "Au", "Au"], "cell": [[5.832217, 0.0, 0.0], [2.916108, 5.050848, 0.0], [-1.458054, 0.841808, 14.285955]], "positions": [[-7.6e-05, 4.4e-05, 0.008715], [1.457978, 2.525468, 0.008715], [2.916033, 4.4e-05, 0.008715], [4.374087, 2.525468, 0.008715], [1.45807, 0.841799, 2.394103], [2.916124, 3.367223, 2.394103], [4.374178, 0.841799, 2.394103], [5.832232, 3.367223, 2.394103], [2.916099, 1.683621, 4.766628], [4.374153, 4.209045, 4.766628], [5.832208, 1.683621, 4.766628], [7.290262, 4.209045, 4.766628], [4.374172, 2.525419, 7.138335], [5.832226, 5.050843, 7.138335], [1.458063, 2.525419, 7.138335], [2.916117, 5.050843, 7.138335], [5.832201, 3.367241, 9.51086], [4.374147, 0.841817, 9.51086], [2.916093, 3.367241, 9.51086], [1.458039, 0.841817, 9.51086], [1.45813, 4.208996, 11.896248], [7.6e-05, 1.683572, 11.896248], [4.374238, 4.208996, 11.896248], [2.916184, 1.683572, 11.896248]]}}, {"cell": "close-packed stack, one Cd, with no fault", "k_mesh": [15, 15, 5], "energy_eV": -311029.34006600553, "stress_GPa": [[-0.0606, 0.0, -0.0], [0.0, -0.0606, -0.0], [-0.0, -0.0, -0.0552]], "total_site_moment_bohr_magnetons": 0.0, "start_made_by": "the ideal lattice", "start_angstrom": {"symbols": ["Cd", "Au", "Au", "Au", "Au", "Au", "Au", "Au", "Au", "Au", "Au", "Au", "Au", "Au", "Au", "Au", "Au", "Au", "Au", "Au", "Au", "Au", "Au", "Au"], "cell": [[5.840702, 0.0, -0.0], [2.920351, 5.058196, -0.0], [0.0, -0.0, 14.30674]], "positions": [[0.0, 0.0, 0.0], [1.460176, 2.529098, -0.0], [2.920351, 0.0, -0.0], [4.380527, 2.529098, -0.0], [1.460176, 0.843033, 2.384457], [2.920351, 3.372131, 2.384457], [4.380527, 0.843033, 2.384457], [5.840702, 3.372131, 2.384457], [2.920351, 1.686065, 4.768913], [4.380527, 4.215164, 4.768913], [5.840702, 1.686065, 4.768913], [7.300878, 4.215164, 4.768913], [4.380527, 2.529098, 7.15337], [2.920351, -0.0, 7.15337], [1.460176, 2.529098, 7.15337], [-0.0, -0.0, 7.15337], [5.840702, 3.372131, 9.537826], [4.380527, 0.843033, 9.537826], [2.920351, 3.372131, 9.537826], [1.460176, 0.843033, 9.537826], [7.300878, 4.215164, 11.922283], [5.840702, 1.686065, 11.922283], [4.380527, 4.215164, 11.922283], [2.920351, 1.686065, 11.922283]]}, "relaxed_by_dft_angstrom": {"symbols": ["Cd", "Au", "Au", "Au", "Au", "Au", "Au", "Au", "Au", "Au", "Au", "Au", "Au", "Au", "Au", "Au", "Au", "Au", "Au", "Au", "Au", "Au", "Au", "Au"], "cell": [[5.840702, 0.0, 0.0], [2.920351, 5.058196, 0.0], [0.0, 0.0, 14.30674]], "positions": [[0.0, 0.0, -0.0], [1.460176, 2.529098, -0.0], [2.920351, 0.0, -0.0], [4.380527, 2.529098, -0.0], [1.461179, 0.843612, 2.392945], [2.920351, 3.370972, 2.392945], [4.379523, 0.843612, 2.392945], [5.840702, 3.372131, 2.38978], [2.920351, 1.686066, 4.790289], [4.380706, 4.21506, 4.773691], [5.840702, 1.686272, 4.773691], [7.300699, 4.21506, 4.773691], [4.380527, 2.529098, 7.15337], [2.920351, 0.0, 7.15337], [1.460176, 2.529098, 7.15337], [0.0, 0.0, 7.15337], [5.840702, 3.372131, 9.516451], [4.380348, 0.843136, 9.533048], [2.920351, 3.371924, 9.533048], [1.460355, 0.843136, 9.533048], [7.299874, 4.214584, 11.913795], [5.840702, 1.687224, 11.913795], [4.38153, 4.214584, 11.913795], [2.920351, 1.686066, 11.91696]]}}, {"cell": "close-packed stack, one Cd in layer 1 from a fault", "k_mesh": [15, 15, 5], "energy_eV": -311029.3168766321, "stress_GPa": [[0.0936, 0.0028, -0.0001], [0.0028, 0.0969, 0.0], [-0.0001, 0.0, -0.4562]], "total_site_moment_bohr_magnetons": 0.0, "start_made_by": "the ideal lattice", "start_angstrom": {"symbols": ["Cd", "Au", "Au", "Au", "Au", "Au", "Au", "Au", "Au", "Au", "Au", "Au", "Au", "Au", "Au", "Au", "Au", "Au", "Au", "Au", "Au", "Au", "Au", "Au"], "cell": [[5.840702, 0.0, -0.0], [2.920351, 5.058196, -0.0], [-1.460176, 0.843033, 14.30674]], "positions": [[0.0, 0.0, 0.0], [1.460176, 2.529098, -0.0], [2.920351, 0.0, -0.0], [4.380527, 2.529098, -0.0], [1.460176, 0.843033, 2.384457], [2.920351, 3.372131, 2.384457], [4.380527, 0.843033, 2.384457], [5.840702, 3.372131, 2.384457], [2.920351, 1.686065, 4.768913], [4.380527, 4.215164, 4.768913], [5.840702, 1.686065, 4.768913], [7.300878, 4.215164, 4.768913], [4.380527, 2.529098, 7.15337], [5.840702, 5.058196, 7.15337], [1.460176, 2.529098, 7.15337], [2.920351, 5.058196, 7.15337], [5.840702, 3.372131, 9.537826], [4.380527, 0.843033, 9.537826], [2.920351, 3.372131, 9.537826], [1.460176, 0.843033, 9.537826], [1.460176, 4.215164, 11.922283], [-0.0, 1.686065, 11.922283], [4.380527, 4.215164, 11.922283], [2.920351, 1.686065, 11.922283]]}, "relaxed_by_dft_angstrom": {"symbols": ["Cd", "Au", "Au", "Au", "Au", "Au", "Au", "Au", "Au", "Au", "Au", "Au", "Au", "Au", "Au", "Au", "Au", "Au", "Au", "Au", "Au", "Au", "Au", "Au"], "cell": [[5.840702, 0.0, 0.0], [2.920351, 5.058196, 0.0], [-1.460176, 0.843033, 14.30674]], "positions": [[0.000199, -0.000115, -0.001238], [1.462581, 2.52771, 0.00844], [2.920714, 0.002342, 0.008511], [4.37868, 2.527613, 0.008511], [1.459509, 0.842277, 2.400871], [2.920673, 3.373086, 2.400871], [4.381399, 0.842529, 2.402073], [5.840743, 3.372107, 2.3921], [2.919825, 1.686369, 4.791288], [4.381524, 4.214588, 4.775252], [5.841246, 1.687479, 4.7749], [7.299925, 4.213986, 4.7749], [4.382412, 2.529735, 7.151168], [5.841094, 5.056245, 7.151168], [1.458334, 2.530162, 7.153998], [2.919915, 5.058448, 7.147243], [5.839604, 3.372765, 9.523574], [4.380287, 0.843171, 9.522392], [2.921114, 3.372657, 9.520116], [1.460102, 0.84211, 9.520116], [1.460214, 4.214331, 11.909102], [0.00074, 1.686448, 11.909102], [4.379722, 4.215628, 11.913389], [2.919281, 1.686683, 11.909545]]}}, {"cell": "close-packed stack, one Cd in layer 2 from a fault", "k_mesh": [15, 15, 5], "energy_eV": -311029.2966252491, "stress_GPa": [[0.0981, 0.0047, 0.001], [0.0047, 0.1036, -0.0006], [0.001, -0.0006, -0.5367]], "total_site_moment_bohr_magnetons": 0.0, "start_made_by": "the ideal lattice", "start_angstrom": {"symbols": ["Au", "Au", "Au", "Au", "Cd", "Au", "Au", "Au", "Au", "Au", "Au", "Au", "Au", "Au", "Au", "Au", "Au", "Au", "Au", "Au", "Au", "Au", "Au", "Au"], "cell": [[5.840702, 0.0, -0.0], [2.920351, 5.058196, -0.0], [-1.460176, 0.843033, 14.30674]], "positions": [[0.0, 0.0, 0.0], [1.460176, 2.529098, -0.0], [2.920351, 0.0, -0.0], [4.380527, 2.529098, -0.0], [1.460176, 0.843033, 2.384457], [2.920351, 3.372131, 2.384457], [4.380527, 0.843033, 2.384457], [5.840702, 3.372131, 2.384457], [2.920351, 1.686065, 4.768913], [4.380527, 4.215164, 4.768913], [5.840702, 1.686065, 4.768913], [7.300878, 4.215164, 4.768913], [4.380527, 2.529098, 7.15337], [5.840702, 5.058196, 7.15337], [1.460176, 2.529098, 7.15337], [2.920351, 5.058196, 7.15337], [5.840702, 3.372131, 9.537826], [4.380527, 0.843033, 9.537826], [2.920351, 3.372131, 9.537826], [1.460176, 0.843033, 9.537826], [1.460176, 4.215164, 11.922283], [-0.0, 1.686065, 11.922283], [4.380527, 4.215164, 11.922283], [2.920351, 1.686065, 11.922283]]}, "relaxed_by_dft_angstrom": {"symbols": ["Au", "Au", "Au", "Au", "Cd", "Au", "Au", "Au", "Au", "Au", "Au", "Au", "Au", "Au", "Au", "Au", "Au", "Au", "Au", "Au", "Au", "Au", "Au", "Au"], "cell": [[5.840702, 0.0, 0.0], [2.920351, 5.058196, 0.0], [-1.460176, 0.843033, 14.30674]], "positions": [[-0.002484, -0.001552, 0.003237], [1.460278, 2.532026, 0.003237], [2.923438, -0.001782, 0.000852], [4.380893, 2.528887, -0.003219], [1.460477, 0.842859, 2.387234], [2.921187, 3.371648, 2.398115], [4.380497, 0.843666, 2.397466], [5.840139, 3.37184, 2.397466], [2.920753, 1.686072, 4.780177], [4.380722, 4.214812, 4.780177], [5.839932, 1.68651, 4.780151], [7.300608, 4.215319, 4.779938], [4.380418, 2.529161, 7.172509], [5.840245, 5.05846, 7.155206], [1.460084, 2.528727, 7.152616], [2.920627, 5.058461, 7.152616], [5.843054, 3.372323, 9.527004], [4.381536, 0.8409, 9.527004], [2.917837, 3.373582, 9.524519], [1.458864, 0.84379, 9.525586], [1.460501, 4.214976, 11.90722], [-0.000688, 1.686463, 11.91236], [4.3801, 4.214379, 11.902963], [2.920818, 1.686827, 11.902963]]}}, {"cell": "close-packed stack, one Cd in layer 3 from a fault", "k_mesh": [15, 15, 5], "energy_eV": -311029.2823519058, "stress_GPa": [[0.108, 0.0047, 0.0024], [0.0047, 0.1135, -0.0014], [0.0024, -0.0014, -0.599]], "total_site_moment_bohr_magnetons": 0.0, "start_made_by": "the ideal lattice", "start_angstrom": {"symbols": ["Au", "Au", "Au", "Au", "Au", "Au", "Au", "Au", "Cd", "Au", "Au", "Au", "Au", "Au", "Au", "Au", "Au", "Au", "Au", "Au", "Au", "Au", "Au", "Au"], "cell": [[5.840702, 0.0, -0.0], [2.920351, 5.058196, -0.0], [-1.460176, 0.843033, 14.30674]], "positions": [[0.0, 0.0, 0.0], [1.460176, 2.529098, -0.0], [2.920351, 0.0, -0.0], [4.380527, 2.529098, -0.0], [1.460176, 0.843033, 2.384457], [2.920351, 3.372131, 2.384457], [4.380527, 0.843033, 2.384457], [5.840702, 3.372131, 2.384457], [2.920351, 1.686065, 4.768913], [4.380527, 4.215164, 4.768913], [5.840702, 1.686065, 4.768913], [7.300878, 4.215164, 4.768913], [4.380527, 2.529098, 7.15337], [5.840702, 5.058196, 7.15337], [1.460176, 2.529098, 7.15337], [2.920351, 5.058196, 7.15337], [5.840702, 3.372131, 9.537826], [4.380527, 0.843033, 9.537826], [2.920351, 3.372131, 9.537826], [1.460176, 0.843033, 9.537826], [1.460176, 4.215164, 11.922283], [-0.0, 1.686065, 11.922283], [4.380527, 4.215164, 11.922283], [2.920351, 1.686065, 11.922283]]}, "relaxed_by_dft_angstrom": {"symbols": ["Au", "Au", "Au", "Au", "Au", "Au", "Au", "Au", "Cd", "Au", "Au", "Au", "Au", "Au", "Au", "Au", "Au", "Au", "Au", "Au", "Au", "Au", "Au", "Au"], "cell": [[5.840702, 0.0, 0.0], [2.920351, 5.058196, 0.0], [-1.460176, 0.843033, 14.30674]], "positions": [[0.000124, -7.1e-05, -0.014445], [1.461586, 2.528284, 0.002781], [2.920846, 0.001038, 0.006314], [4.379875, 2.528151, 0.006314], [1.458764, 0.842418, 2.38926], [2.920178, 3.373661, 2.38926], [4.382468, 0.841912, 2.389498], [5.84124, 3.37182, 2.391079], [2.920278, 1.686108, 4.772091], [4.380485, 4.215187, 4.773158], [5.840637, 1.686028, 4.773649], [7.300878, 4.215239, 4.773649], [4.38156, 2.529714, 7.156859], [5.840685, 5.056993, 7.156859], [1.458672, 2.529967, 7.15705], [2.920149, 5.058313, 7.155623], [5.839789, 3.372658, 9.548166], [4.379951, 0.843365, 9.529726], [2.920797, 3.372175, 9.528264], [1.460361, 0.842625, 9.528264], [1.462481, 4.214501, 11.911892], [0.001727, 1.6844, 11.911892], [4.378001, 4.216622, 11.919], [2.9183, 1.68725, 11.911194]]}}], "run_times": ["r²SCAN equation of state in the DFT code (1 atoms): 14 s on 16 vCPUs (Intel Xeon).", "vibrations with the learned potential PET-OMat (108 atoms): 68 s on 16 vCPUs (Intel Xeon).", "search for sites, and vibrations, with the learned potential PET-OMat (108 atoms): 94 s on 16 vCPUs (AMD EPYC).", "r²SCAN relaxation, 4 runs (24 to 108 atoms): 36 to 199 s each on 16 vCPUs (AMD EPYC, Intel Xeon).", "r²SCAN relaxation, 4 runs (24 atoms): 57 to 250 s each on 60 vCPUs (AMD EPYC).", "search for states of lower symmetry with the learned potential PET-OMat (24 atoms): 18 s on 16 vCPUs (AMD EPYC)."]}